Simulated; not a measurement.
{"formula": "MnO", "space_group": "Fm-3m", "property": "quasiparticle band gap", "method": {"name": "G₀W₀ from r²SCAN, without phonons or spin–orbit coupling, but for the values that name the coupling", "program": "VASP 6.6.1", "known_error": "In our tests on 16 magnetic insulators of 3d metals, G₀W₀ from r²SCAN missed the measured gap, mostly an optical one, by 0.35 eV on average and by 1.1 at worst, and was usually too narrow."}, "notes": ["The d orbitals of Mn are filled as in the ground state, but neither r²SCAN nor G₀W₀ has a U.", "Whether the gap is direct is judged in the zone of the magnetic cell, which is twice as large as the crystal's primitive cell and folds its bands.", "Excitations within a partly filled d shell can absorb light far below this gap.", "VASP gives the quasiparticle levels, in the ground state's magnetic order, and our own scripts extrapolate them in k-points and basis and interpolate them between k-points.", "The remaining notes are on the crystal's structure and ground state.", "r²SCAN+U can choose the wrong magnetic order, or give one to a crystal that really has none."], "caution": "Some of these results are doubtful; see the notes after them.", "values": {"band_gap_eV": 2.76, "gap_type": "indirect", "least_direct_gap_eV": 3.25, "numerical_error_eV": 0.09, "band_gap_with_spin_orbit_eV": 2.76, "band_gap_in_r²SCAN_eV": 1.64, "quasiparticle_weight_at_valence_top": 0.73, "quasiparticle_weight_at_conduction_bottom": 0.8}, "measured": ["The measured band gap is 3.9 ± 0.4 eV, at an unstated temperature, by photoemission and inverse photoemission, taken here to be of the form with space group Fm-3m (quoted by Cipriano et al., Journal of Chemical Theory and Computation, 2020).", "A measured gap includes the effects of vibrations and of spin–orbit coupling, which usually narrow it, and an optical one is lower again by the exciton's binding. Where the gap is indirect, a value that isn't said to be direct or indirect may be the lowest direct gap.", "Measured: band gap 4.1 eV (powder, O K-edge x-ray emission and absorption).", "Measured: band gap 3.7 eV."], "structure": {"cell": {"a": 4.442}, "sites": [["Mn", "4a", 0, 0, 0], ["O", "4b", 0.5, 0.5, 0.5]], "relaxed_in": "r²SCAN+U (U = 1.7 eV on Mn)", "starting_structure": "a measured one from the Crystallography Open Database"}, "ground_state": {"method": "r²SCAN+U", "program": "our DFT code", "energy_above_hull_meV_per_atom": 0, "band_gap_eV": 2.09, "magnetic_order": "antiferromagnetic"}, "notes_on_the_results": {"notes": ["By their charge within the atoms' spheres, the states at the top are 56% Mn d and 35% O p, and those at the bottom 22% O s and 17% Mn s. At the bottom, most of the charge lies between the spheres. At the k-points that were calculated, the lowest empty level with 35% or more of its charge in d orbitals lies 1.80 eV above the bottom. It has 67% in them, with most on Mn. In r²SCAN that margin is 0.85 eV. In these runs r²SCAN's own gap is 1.64 eV. The electrons' permittivity ε∞, in the RPA on r²SCAN's orbitals, is 5.5 on the finest mesh, and 4.5 on the one before. The quasiparticles' weights Z are 0.73 at the top and 0.80 at the bottom.", "Convergence: meshes of 16 and 32 k-points, with the screening and the empty bands cut off at 100 eV, put the two edge states 2.37 eV apart. Extrapolating the mesh changes that by −0.03 eV, and extrapolating the basis by +0.42 eV. These steps are numerical, and only their sum is G₀W₀'s gap. The basis's effect was found on a coarse mesh, with cutoffs of up to 400 eV, and carried to these states by a fit on their orbitals. The gap's numerical error is about ±0.09 eV, mostly from the k-mesh.", "With spin–orbit coupling and the spins along c, the gap is 2.76 eV and the lowest empty d level lies 1.80 eV above the bottom. The shifts are those of like states in PBEsol+U, at the edges' k-points and others near them in energy. They are found in a fixed potential, so any reordering of the d orbitals is left out. Self-consistent r²SCAN+U was tried first, but didn't finish, or didn't reach this state or find its like levels.", "The remaining notes are on the crystal's structure and ground state.", "The lowest calculated mixture of competing phases rests on the fitted energy of Mn, with which that metal's compounds are usually off by 0.1 eV for each of its atoms, and seldom by over 0.3. Alloys and other metal-rich compounds of Mn are left out in r²SCAN+U, and one of them might lower the mixture.", "In its magnetic order, a distortion strains the crystal by up to 1.4%, which is averaged out in the structure that is given."]}, "run_times": {"this_property": ["Our DFT code, r²SCAN+U single point with band energies (4 atoms, 864 k-points, bands at 4 k-points, spin-polarised): 13 s on 4 vCPUs (Intel Xeon)."]}}